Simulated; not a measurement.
{"formula": "Fe5RhPt4", "space_group": "Pmmm", "property": "magnetic moments under pressure", "method": {"name": "r²SCAN, from cells of slightly less and more volume with the shape and atoms relaxed, at 0 K", "program": "dft", "known_error": "In our tests of r²SCAN on three strongly magnetic metals, the net moment's fall with pressure was within 12% of the measured one in two of them, but three times too small in YFe₂, and in 29 crystals whose d ln m/d ln V was 1 or more, another meta-GGA found no magnetic order in half, and typically differed by a factor of two in the rest."}, "notes": ["The values leave out spin–orbit coupling.", "The remaining notes are on the crystal's structure and ground state.", "r²SCAN puts the magnetic metals Cr, Fe and Co too low in energy beside many of their compounds, so one that has been made can seem unstable, most of all where that element is among its competing phases.", "r²SCAN can give a metal moments that are too large, or that the real one lacks, and can choose the wrong order."], "caution": "The crystal's structure or ground state is in some doubt; see the notes after the results.", "structure": {"cell": {"a": 2.779, "b": 3.562, "c": 13.913}, "sites": [["Fe", "1a", 0, 0, 0], ["Fe", "2q", 0, 0, 0.202], ["Fe", "2q", 0, 0, 0.4043], ["Rh", "1h", 0.5, 0.5, 0.5], ["Pt", "2t", 0.5, 0.5, 0.1005], ["Pt", "2t", 0.5, 0.5, 0.3017]], "relaxed_in": "r²SCAN", "starting_structure": "a calculated one from the Alexandria database"}, "values": {"log_moment_slope_with_log_volume": 0.44, "hydrostatic_bulk_modulus_GPa": 215}, "ground_state": {"method": "r²SCAN", "program": "dft", "energy_above_hull_meV_per_atom": 24, "magnetic_order": "antiferromagnetic", "kind_of_order_is_decided_in_this_method": false}, "notes_on_the_results": {"notes": ["With 2% less and more volume (steps of 0.02 in ln V), and the shape and atoms relaxed, in the same magnetic order, the pressure changes by +4.50 and −4.09 GPa, which is a bulk modulus of 215 GPa. Each 1% of volume changes a by 0.36%, b by 0.29% and c by 0.36%.", "The integral of the spin density's size, which is 1.78 μB per atom, changes by −0.90% when squeezed and by +0.85% when stretched, so d ln m/d ln V is 0.44.", "The remaining notes are on the crystal's structure and ground state.", "The magnetic order is undecided, since the lowest states are too close to rank with confidence.", "Against the structure on which the magnetic orders were first compared, the lowest one's relaxation strains the crystal by up to 2.4%."]}, "run_times": {"this_property": ["r²SCAN relaxation in a fixed cell, 8 runs (20 atoms, 315 k-points, spin-polarised): from 43 s (2 steps) to 2.0 min (3 steps) on 16 vCPUs, summing to 11 min."]}}